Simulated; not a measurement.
{"formula": "Ta2IrPd", "space_group": "P4/mmm", "property": "relaxed structure and formation energy", "method": {"name": "r²SCAN", "program": "dft", "known_error": "On alloys and other crystals with few anions or none in our tests, it missed measured formation enthalpies by 0.05 eV per atom and volumes by 1.5% on average. Its competing phases and elements may have used any of our builds. Put on one zero, their energies agreed within 0.13 meV per atom in nine of ten, but about one magnetic run in fifty ended in another state."}, "notes": ["A learned potential took the relaxation's first steps, and DFT finished it. No distortion of lower symmetry was looked for, except any that an order of spins or orbitals brings, so the crystal may be unstable against one.", "The values with spin–orbit coupling rest on a further run, with no atom moved. All the others leave it out.", "The hull is built from a list of measured and predicted phases of these elements, in the same method. Most of those were relaxed by a learned potential and then loosely by DFT, which in a few left the potential's cell as it was.", "In our tests the cohesive energies of 22 transition metals missed by 0.4 eV per atom on average, and a compound carries its elements' errors in proportion.", "The states at the Fermi level are averaged over about 0.1 eV.", "The formation energy is relative to bcc Ta, fcc Ir and fcc Pd (ferromagnetic in r²SCAN, unlike the real metal; the moments lower that metal by about 10 meV per Pd atom).", "Our list of phases has no other structure of this formula, so none was compared."], "values": {"formation_energy_eV_per_atom": -0.479, "energy_above_hull_meV_per_atom": 79, "cohesive_energy_eV_per_atom": 7.26, "band_gap_eV": 0.0, "states_at_fermi_level_per_eV_per_atom": 0.69, "unenhanced_sommerfeld_coefficient_mJ_per_K2_per_mol_of_atoms": 1.62, "density_g_per_cm3": 17.17, "volume_Å3_per_atom": 15.97, "magnetic_order": "none", "formation_energy_with_spin_orbit_eV_per_atom": -0.479, "band_gap_with_spin_orbit_eV": 0.0, "states_at_fermi_level_with_spin_orbit_per_eV_per_atom": 0.7, "dimensions_of_bonding": 3, "is_polar": false, "nearest_neighbours_Å": {"Ta–Ir": 2.78, "Pd–Pd": 2.83}, "neighbours": {"Ta": "4 Ir at 2.78 Å, 4 Ta at 2.83 Å and 4 Pd at 2.87 Å [cuboctahedron]", "Ir": "8 Ta at 2.78 Å and 4 Ir at 2.83 Å [cuboctahedron]", "Pd": "4 Pd at 2.83 Å and 8 Ta at 2.87 Å [cuboctahedron]"}, "shortest_distances_of_other_pairs_Å": {"Ir–Pd": 3.99}, "lowest_mixture_of_other_formulas": [{"formula": "TaIr", "space_group": "Cmcm", "share_of_atoms": 0.333, "formation_energy_eV_per_atom": -0.652, "structure_is_by_analogy": true}, {"formula": "Ta3Ir", "space_group": "Pm-3n", "share_of_atoms": 0.333, "formation_energy_eV_per_atom": -0.542, "structure_is_by_analogy": true}, {"formula": "TaPd3", "space_group": "I4/mmm", "share_of_atoms": 0.333, "formation_energy_eV_per_atom": -0.481, "structure_is_from": "the Materials Project"}], "energy_above_that_mixture_meV_per_atom": 79}, "structure": {"cell": {"a": 2.829, "c": 7.983}, "sites": [["Ta", "2g", 0, 0, 0.2417], ["Ir", "1c", 0.5, 0.5, 0], ["Pd", "1d", 0.5, 0.5, 0.5]], "relaxed_in": "r²SCAN", "before_relaxation": {"source": "a calculated one from the Alexandria database", "space_group": "P4/mmm", "cell": {"a": 2.848, "c": 8.037}, "sites": [["Ta", "2g", 0, 0, 0.2413], ["Ir", "1c", 0.5, 0.5, 0], ["Pd", "1d", 0.5, 0.5, 0.5]]}}, "notes_on_the_results": {"notes": ["The TaIr in the mixture lies 11 meV per atom below a measured form, which is in space group Pmma (COD 1523600).", "No lower state came from starting with parallel or opposed spins."]}, "run_times": {"relaxation_and_ground_state": ["The learned potential PET-MAD, first guess at the structure, which DFT may not use (4 atoms): 16 s on 4 vCPUs (AMD EPYC).", "r²SCAN single point, 13 runs: from 5 s (4 atoms, 600 k-points, light settings) to 20 s (8 atoms, 300 k-points, spin-polarised, light settings) on 4 vCPUs (AMD EPYC), summing to 2.1 min.", "r²SCAN relaxation (4 atoms, 588 k-points, 5 steps): 10 s on 4 vCPUs (AMD EPYC).", "r²SCAN relaxation (4 atoms, 3,380 k-points, 6 steps): 16 s on 16 vCPUs (AMD EPYC).", "r²SCAN single point with band energies (4 atoms, 726 k-points, bands at 288 k-points): 10 s on 4 vCPUs (AMD EPYC).", "r²SCAN single point with density of states (4 atoms, 2,000 k-points): 13 s on 4 vCPUs (AMD EPYC).", "r²SCAN+SOC single point with density of states (4 atoms, 2,000 k-points): 18 s on 16 vCPUs (AMD EPYC).", "Together these used 21 vCPU-minutes."]}}